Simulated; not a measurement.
{"what": "The least recoil energy that knocks H off a surface, as in sputtering and in the ion step of plasma atomic layer etching", "surface": "bare Si(100), with buckled dimers (p(2×2)), then modified (added HCl: 2 in the cell, or 1.7 per nm²)", "kick": "It's given to the H atom, along the outward normal.", "series": "Other records change the material, its ending, the modifier, its coverage, the kicked atoms or the angle.", "method": "Born–Oppenheimer molecular dynamics in plane-wave PAW DFT, with r²SCAN in VASP, a cutoff of 400 eV and no dipole correction. It has a shifted 2×2 mesh, Gaussian smearing of 0.08 eV, whose free energy it follows, and the PAW files Cl, H and Si.", "search": "The kicked atoms are given one common velocity, and the rest start still, at 0 K. Velocity Verlet moves them on VASP's forces, with no thermostat and a time step that keeps each move under about 0.1 Å. As bonds stretch, the electrons are solved again from spin-polarised starts, and a lower state is taken. A trial near the threshold then goes back to about where that state became the lower. The energy that it still gains is added to the outward motion of the kicked atoms and their ligands. A trial ends once the leading atom has turned back, or has come clear, with whatever it carries, by 2.5 Å more than the covalent radii's sum and at least 4 Å, or by 0.8 Å less once it's over the whole slab and pulled by under 0.2 eV/Å. One that does neither in 1.6 ps or 700 steps, or that nears the slab's next image, counts as not leaving. One that is clear counts as leaving if it has energy to spare. That is its kinetic energy along the normal, less the binding that remains and the numerical drift of the total energy, of which a hot molecule, or one with atoms that weren't kicked, is charged only its rise's share. The binding comes from the slab and the fragment calculated apart, each neutral and as it stands. Kicks are tried until one that takes it off and one that doesn't lie within 6%. That assumes that a stronger kick never does less, which can fail where the atom runs into others or can take them with it. Where that seemed likely, a weaker kick was tried too.", "limits": "This is one site and one direction, and counts only the first flight. What leaves is taken to be neutral, and the electrons stay in their lowest state that was found. Their total spin is free to change, which a real flight may be too quick for, and would then cost more. There are no vibrations, which would spread the threshold, and no spin–orbit coupling, which would lower it for a heavy open-shell atom. It isn't the ion energy at which sputtering begins, since an ion passes on only part of its energy, and that has to be turned outwards.", "check_against_measurements": "Three thresholds in r²SCAN were checked against electron-beam damage. A threshold's largest part is the energy to free an atom, which was checked by 24 elements' cohesive energies, without zero-point or spin–orbit terms. In r²SCAN those are a mean of 0.36 eV (6%) off, and the differences between elements 0.51 eV (25%), of which 94% have the right sign. The three thresholds meet the marks that were set beforehand, but those differences miss theirs, of 20%, so a comparison between elemental solids is rough. Its bonds to other elements weren't checked.", "slab": "Cl₂H₁₈Si₅₆, over 118 Å². The slab was cut from the bulk crystal, with 7 atomic layers and an H-capped back. The lowest 2 layers and their H are held. Of the surface before its modification: The p(2×2) buckling stands in for the real face's closely related c(4×2). The modified layer is the lowest, in r²SCAN+rVV10 in our DFT code, of those that learned potentials proposed after 4,501 trial structures. A plasma leaves a layer that is less ordered, and often thicker. Its lattice is r²SCAN+rVV10's, from our DFT code. Its free atoms were relaxed in r²SCAN in VASP, to a largest force of 0.02 eV/Å.", "threshold_in_r²SCAN": {"eV": 3.61, "between_eV": [3.513, 3.706], "found": "as the middle of those two kicks, to within 2.7%", "the_H_leaves_just_above_it_as": "H", "ratio_to_the_frozen_removal_energy": 1.03}, "the_kicked_atoms": {"about": "In r²SCAN, before the kick. Bonds are judged by distance, up to 1.25 times the covalent radii's sum, but none is counted between a compound's cations, and only one for an H on a non-metal. Bader's charges scatter by about 0.1 e between like atoms, and divide a bond between the host's own atoms unreliably.", "kicked_mass_Da": 1.0, "depth_of_the_H_under_the_highest_atom_Å": 0.51, "bonds_to_the_rest_Å": {"H–Si": [1.49]}, "Bader_charges_e": {"the_kicked_H": -0.6, "mean_of_the_atoms_that_hold_it": {"Si": 0.6}}, "the_slab's_gap_on_these_k_points_eV": 0.78}, "frozen_removal_energy": {"about": "The energy to take the kicked atoms far away with every atom frozen, theirs and the slab's, as single points on the r²SCAN structure. The slab and the free atoms are each neutral, and each the lowest that a few starting spins led to. The other methods start from r²SCAN's electronic states, and only rVV10 has long-range dispersion. Nothing relaxes, so it's more than a desorption energy.", "eV": {"r²SCAN": 3.5, "r²SCAN+rVV10": 3.52, "PBEsol": 3.5, "RPBE": 3.34, "HSE06": 3.49}, "the_methods": "agree that it costs energy", "spread_eV": 0.17, "spread_%_of_r²SCAN's": 5.0, "moments_in_r²SCAN_μB": {"free H": 1, "the slab that is left": 1.0}}, "trials_in_r²SCAN": [{"kick_eV": 3.513, "outcome": "the H turned back", "after_fs": 42, "steps_calculated": 41, "highest_rise_Å": 2.19, "gained_by_changes_of_spin_state_eV": 0.03, "drift_of_the_total_energy_%_of_the_kick": 0.0}, {"kick_eV": 3.706, "outcome": "H leaves", "after_fs": 19, "steps_calculated": 32, "highest_rise_Å": 2.29, "kinetic_energy_along_the_normal_eV": 0.19, "binding_that_remains_eV": 0.09, "spare_eV": 0.09, "gained_by_changes_of_spin_state_eV": 0.04, "drift_of_the_total_energy_%_of_the_kick": 0.1}, {"kick_eV": 5.206, "outcome": "H leaves", "after_fs": 10, "steps_calculated": 26, "highest_rise_Å": 2.31, "kinetic_energy_along_the_normal_eV": 1.73, "binding_that_remains_eV": 0.08, "spare_eV": 1.64, "gained_by_changes_of_spin_state_eV": 0.01, "drift_of_the_total_energy_%_of_the_kick": 0.1}], "the_slowest_flight_that_left": {"about": "In r²SCAN, after the kick of 3.706 eV. The rise, the kinetic energy and the pull are along the normal, for the centre of mass of the kicked atoms with any ligands that hung on them, less any that have broken away. Their moment is that within the PAW spheres, which hold only part of it.", "columns": ["fs", "rise_Å", "kinetic_energy_eV", "the_cell's_potential_energy_eV", "pull_back_eV_per_Å", "moment_μB"], "rows": [[2.14, 0.53, 2.6, 1.1, 2.93, 0.0], [4.94, 1.05, 1.17, 2.49, 2.41, 0.0], [9.17, 1.56, 0.51, 3.12, 0.8, 0.32], [15.19, 2.05, 0.25, 3.38, 0.32, 0.36]], "hardest_pull_eV_per_Å": 2.93, "at_a_rise_of_Å": 0.53, "as_H_comes_clear": {"angle_from_the_normal_deg": 27, "kinetic_energy_of_its_sideways_motion_eV": 0.05, "kinetic_energy_of_the_slab_eV": 0.03, "largest_move_of_an_atom_of_the_slab_Å": 0.07}}, "least_energy_of_a_particle_that_could_give_the_kick": {"about": "By the kinematics of one elastic head-on collision, from the r²SCAN threshold. They hold only for one direct hit from behind the atom, as by an electron that has crossed a thin foil, and aren't thresholds for a plasma's ions.", "an_ion_eV": {"He": 5.62, "Ne": 19.9, "Ar": 37.6, "Kr": 76.8, "Xe": 119.0}, "an_electron_keV": 1.66}, "tests_of_the_method": {"The frozen removal energy in r²SCAN on a Γ-centred 3×3 mesh": {"eV": 3.5, "difference_eV": 0.0, "difference_%": 0.0}}, "structure": {"about": "In Å, with atoms counted from 0.", "cell": [[10.872, 0.0, 0.0], [0.0, 10.872, 0.0], [0.0, 0.0, 24.9]], "symbols": ["Si", "Si", "Si", "Si", "Si", "Si", "Si", "Si", "Si", "Si", "Si", "Si", "Si", "Si", "Si", "Si", "H", "H", "H", "H", "H", "H", "H", "H", "H", "H", "H", "H", "H", "H", "H", "H", "Si", "Si", "Si", "Si", "Si", "Si", "Si", "Si", "Si", "Si", "Si", "Si", "Si", "Si", "Si", "Si", "Si", "Si", "Si", "Si", "Si", "Si", "Si", "Si", "Si", "Si", "Si", "Si", "Si", "Si", "Si", "Si", "Si", "Si", "Si", "Si", "Si", "Si", "Si", "Si", "Cl", "H", "Cl", "H"], "positions": [[5.436, 5.436, 2.928], [8.154, 8.154, 2.928], [5.436, 0.0, 2.928], [8.154, 2.718, 2.928], [0.0, 5.436, 2.928], [2.718, 8.154, 2.928], [0.0, 0.0, 2.928], [2.718, 2.718, 2.928], [9.513, 6.795, 4.287], [1.359, 9.513, 4.287], [9.513, 1.359, 4.287], [1.359, 4.077, 4.287], [4.077, 6.795, 4.287], [6.795, 9.513, 4.287], [4.077, 1.359, 4.287], [6.795, 4.077, 4.287], [4.622, 4.638, 2.007], [6.25, 6.233, 2.007], [7.356, 7.339, 2.007], [8.951, 8.968, 2.007], [4.644, 10.056, 2.0], [6.227, 0.815, 2.0], [7.338, 1.927, 2.0], [8.969, 3.509, 2.0], [0.791, 6.251, 2.0], [10.08, 4.62, 2.0], [3.533, 8.945, 2.0], [1.903, 7.362, 2.0], [0.814, 0.798, 2.007], [10.057, 10.074, 2.007], [1.92, 1.904, 2.007], [3.515, 3.532, 2.007], [8.175, 5.415, 5.643], [0.03, 8.116, 5.64], [8.134, 0.017, 5.643], [10.833, 2.753, 5.645], [2.709, 5.445, 5.646], [5.402, 8.193, 5.641], [2.728, 10.864, 5.647], [5.475, 2.683, 5.645], [1.365, 6.774, 7.083], [4.069, 9.535, 7.088], [1.339, 1.374, 6.922], [4.101, 4.067, 6.921], [6.793, 6.811, 6.898], [9.515, 9.495, 6.904], [6.811, 1.354, 7.098], [9.496, 4.079, 7.102], [0.008, 5.425, 8.499], [2.709, 8.158, 8.466], [-0.033, 0.012, 8.226], [2.721, 2.72, 8.252], [5.475, 5.429, 8.227], [8.15, 8.15, 8.228], [5.43, 10.885, 8.5], [8.156, 2.71, 8.524], [4.161, 6.746, 9.706], [6.875, 9.448, 9.72], [4.089, 1.514, 9.786], [6.673, 4.112, 9.758], [9.446, 6.874, 9.719], [1.254, 9.56, 9.718], [9.63, 1.302, 9.765], [1.349, 3.924, 9.786], [3.425, 4.682, 10.505], [5.968, 7.635, 10.921], [2.012, 0.75, 10.501], [5.034, 3.164, 11.208], [7.662, 5.911, 10.913], [10.332, 8.672, 10.965], [8.647, 10.388, 10.956], [0.404, 2.268, 11.196], [5.44, 8.144, 12.859], [8.257, 10.738, 12.351], [8.191, 5.453, 12.862], [10.745, 8.287, 12.343]], "held_atoms": [0, 1, 2, 3, 4, 5, 6, 7, 8, 9, 10, 11, 12, 13, 14, 15, 16, 17, 18, 19, 20, 21, 22, 23, 24, 25, 26, 27, 28, 29, 30, 31], "kicked_atoms": [73], "direction_of_the_kick": [0, 0, 1], "moves_of_over_0.2_Å_by_the_end_of_the_trial_at_3.706_eV": {"H 73": [0.37, -0.32, 2.29]}}, "run_times": ["r²SCAN relaxation in VASP (76 atoms): 238 s on 32 vCPUs (Intel Xeon).", "single point in VASP (r²SCAN), 6 runs (75 to 76 atoms): 59 to 545 s each on 32 vCPUs (AMD EPYC, Intel Xeon).", "single points of a free atom or molecule in VASP, in several spin states (r²SCAN) (1 atoms): 19 s on 16 vCPUs (Intel Xeon).", "a leg of a r²SCAN trajectory in VASP, 3 runs (76 atoms): 1,346 to 3,656 s each on 32 vCPUs (AMD EPYC, Intel Xeon).", "single points in VASP (r²SCAN, r²SCAN+rVV10, PBEsol, RPBE), 2 runs (75 to 76 atoms): 155 to 318 s each on 32 vCPUs (AMD EPYC).", "single points of a free atom or molecule in VASP, in several spin states (r²SCAN, r²SCAN+rVV10, PBEsol, RPBE) (1 atoms): 44 s on 16 vCPUs (Intel Xeon).", "r²SCAN single point in VASP, with Bader's charges by critic2 (76 atoms): 89 s on 32 vCPUs (AMD EPYC).", "single points in VASP (r²SCAN, HSE06), 2 runs (75 to 76 atoms): 712 to 947 s each on 32 vCPUs (AMD EPYC, Intel Xeon).", "single points of a free atom or molecule in VASP, in several spin states (r²SCAN, HSE06) (1 atoms): 64 s on 16 vCPUs (AMD EPYC)."]}